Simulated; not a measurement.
{"material": "amorphous Zn₃₉Sn₃₇In₂₄ oxide", "family": "amorphous oxide semiconductors", "design": {"base": "Zn", "second": "Sn", "second_percent": 37, "third": "In", "third_percent": 24, "fourth": null, "fourth_percent": 0}, "nominal_atomic_percent": {"In": 9.64, "O": 59.84, "Sn": 14.86, "Zn": 15.66}, "method": "The learned potential PET-MAD-S 1.6 cooled 6 melts of about 101 atoms (starting temperature 3200 to 4200 K) at 71 to 92 K/ps, with its pressure corrected to DFT's, to 45% of their starting temperature, and then to 300 K in a few ps. r²SCAN+rVV10 then relaxed each glass's atoms and volume at 0 K. Springs kept the hot anions from pairing. So fast a quench leaves more disorder than a real glass has, and the composition may really crystallise or unmix. VASP then calculated the cells in r²SCAN+rVV10 at one k-point, without spin. A cell counts as relaxed if no force is over 0.15 eV/Å. A learned potential proposes how the ions follow a strain or a field, and directions in which it slides are pinned. That can leave one cell's modulus a fifth too high. The moduli are Voigt's averages, an upper bound. Neighbours are counted within 1.32 times the cation's usual distance to its three nearest anions, and their means are over the cations. The mean bond length averages each kind of bond's median. The formation energy is from the elements' crystals and molecules, whose runs had their own cutoff and k-meshes, with no correction. The electrons' responses are plain r²SCAN's. ε∞ is from our DFT code, by perturbation theory on a 3×3×3 mesh, with the cells as VASP had relaxed them. The ions' part of κ is VASP's, with Born charges from a finite field at one k-point. The spectrum is VASP's, of independent electrons on a 3×3×3 mesh, with the empty bands raised by HSE06's shift. Tauc's line is fitted where α is 30,000 to 200,000 per cm, and no gap is given where it ends well below the cells' lowest transitions. The index is at 633 nm, from our DFT code's ε∞, with that spectrum's dispersion.", "check_against_measurements": {"summary": "Against measurements on dense films and bulk glasses of oxides and oxynitrides, this method's mean error, and its root-mean-square error in a change, were: density 1% low and 5% (45 cases); Young's modulus 18% low and 21% (29 cases); index 1% high and 3% (34 cases); dielectric constant κ 3% low and 37% (76 cases); Tauc gap 13% low and 23% (31 cases, and 1 with no value). Over amorphous materials of all sorts, they were 1% high and 2% for 50 bond lengths, and 1% high and 13% for 53 coordination numbers. No formation energy or thermal conductivity was compared. Those cases had ε∞ from VASP's finite field at one k-point, so the index and κ with our DFT code's ε∞ haven't been compared with measurements.", "properties": {"density": {"bar": "met", "least_change_taken_as_resolved": "12%"}, "Young's modulus": {"bar": "missed, with an error in a change of 21% (23% among films), against a bar of 11% and 64% for predicting no change", "least_change_taken_as_resolved": "26%"}, "refractive index": {"bar": "missed, with an error in a change of 4.1% among films, against a bar of 3.5% and 19% for predicting no change", "least_change_taken_as_resolved": "7%"}, "dielectric constant κ": {"bar": "missed, with an error in a change of 37% (45% among films), against a bar of 15% and 90% for predicting no change", "least_change_taken_as_resolved": "57%"}, "mean bond length": {"bar": "missed, with an error in a change of 2.7% among films, against a bar of 2% and 22% for predicting no change", "least_change_taken_as_resolved": "4%"}, "mean coordination number": {"bar": "missed, with an error in a change of 13% (15% among films), against a bar of 10% and 69% for predicting no change", "least_change_taken_as_resolved": "17%"}}}, "density_g_per_cm3": {"mean": 6.418, "standard_error": 0.067, "cells": 6}, "youngs_modulus_gpa": {"mean": 110.086, "standard_error": 6.614, "cells": 5}, "refractive_index": {"mean": 2.171, "standard_error": 0.009, "cells": 4}, "static_dielectric_constant": {"mean": 16.734, "standard_error": 1.235, "cells": 4}, "mean_coordination": {"mean": 5.218, "standard_error": 0.056, "cells": 6}, "mean_bond_length_angstrom": {"mean": 2.069, "standard_error": 0.006, "cells": 6}, "formation_energy_ev_per_atom": {"mean": -1.701, "standard_error": 0.013, "cells": 6}, "reuss_lower_bound_on_youngs_modulus_gpa": 98.016, "neighbours": {"In": {"O": {"number": 5.638, "median_distance_angstrom": 2.16}}, "O": {"In": {"number": 0.903, "median_distance_angstrom": 2.16}, "Sn": {"number": 1.431, "median_distance_angstrom": 2.067}, "Zn": {"number": 1.169, "median_distance_angstrom": 2.001}}, "Sn": {"O": {"number": 5.756, "median_distance_angstrom": 2.067}}, "Zn": {"O": {"number": 4.453, "median_distance_angstrom": 2.001}}}, "notes_on_the_results": {"remarks": ["Cell 1 gave no elastic constants. They came out unstable, which this method's noise can cause.", "HSE06's highest filled and lowest empty levels at Γ, which may be a defect's, lie 1.94, 2.35, 1.99, 1.85 eV apart in the cells. It puts the six levels on each side of the gap 1.18 eV further apart, on average, than r²SCAN does.", "No Tauc gap is given, since the fitted line ends below the cells' lowest transitions.", "The cells' own indices are 2.156, 2.156, 2.177, 2.193, and those cells' mean density is 6.416 g/cm³.", "These cells' mean spectrum absorbs at the index's wavelength (α is about 2,000 cm⁻¹), so that figure is the real part."]}, "run_times": ["r²SCAN response to a field in our DFT code, 4 runs (102 atoms): 28 to 41 s each on one H100."]}